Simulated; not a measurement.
{"formula": "KBa2Al2F11", "space_group": "I4/mmm", "property": "band gap", "method": {"name": "HSE06, without phonons or spin–orbit coupling, but for the values that name the coupling", "program": "dft"}, "notes": ["Coordinates of k are in the reciprocal axes of the conventional cell."], "values": {"band_gap_eV": 9.56, "gap_type": "direct", "valence_top_at": "Γ", "conduction_bottom_at": "Γ", "least_direct_gap_eV": 9.56, "band_gap_with_spin_orbit_eV": 9.56}, "structure": {"cell": {"a": 5.802, "c": 14.756}, "sites": [["K", "2a", 0, 0, 0], ["Ba", "4d", 0, 0.5, 0.25], ["Al", "4e", 0, 0, 0.38], ["F", "2b", 0, 0, 0.5], ["F", "4e", 0, 0, 0.255], ["F", "16m", 0.2199, 0.2199, 0.3738]], "relaxed_in": "r²SCAN", "starting_structure": "a calculated one, made by putting other elements into a structure from the Materials Project or the Crystallography Open Database and relaxing it with the learned potential PET-OMat"}, "ground_state": {"method": "r²SCAN", "program": "dft", "energy_above_hull_meV_per_atom": 16, "band_gap_eV": 8.26, "magnetic_order": "none"}, "notes_on_the_results": {"notes": ["The valence bands are as high at the zone-boundary point k = (0, 0, 1), to within 0.01 eV.", "Spin–orbit coupling doesn't change the gap in r²SCAN on this structure, and so is taken not to change HSE06's."], "on_the_method": {"known_error": "In our tests on 19 halides to which it gave over 6 eV, HSE06 was 2 eV narrower than the measured gap on average."}}, "run_times": {"this_property": ["HSE06 single point with band energies (16 atoms, 32 k-points, bands at 2 k-points): 9 s on 16 vCPUs (AMD EPYC).", "r²SCAN+SOC single point with band energies (16 atoms, 32 k-points, with a search for the band edges over many further k-points): 14 s on 16 vCPUs (AMD EPYC).", "Together these used 6.1 vCPU-minutes.", "Of these, the runs added for a study of the band edges with spin–orbit coupling (methods run: r²SCAN+SOC) used 3.7 vCPU-minutes.", "A calculation may also rest on runs that weren't added for it."]}}